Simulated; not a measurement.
{"formula": "Ba2In2Bi3", "space_group": "C2/m", "property": "plasma frequency and Fermi velocity", "method": {"name": "r²SCAN+rVV10", "program": "The DFT code and BoltzTraP2 26.3.1", "known_error": "In our tests on 28 metals, its plasma frequencies missed the measured ones by 13% in the median and were mostly too high, most of all in the magnets Fe and FeSn, at 1.7 and 2.6 times the measured."}, "notes": ["BoltzTraP2 interpolated the bands from 334 irreducible k-points. The sums over the Fermi surface are at 300 K, without spin–orbit coupling. The plasma frequency is Drude's, unscreened. All electrons are taken to have one mean free path λ, which isn't calculated. Correlations that make electrons heavier are left out."], "values": {"plasma_frequency_eV": 1.7, "rms_fermi_velocity_1e5_m_per_s": 4.68, "resistivity_times_mean_free_path_1e-16_ohm_m2": 84.0, "lowest_plasma_frequency_eV": 0.74, "highest_plasma_frequency_eV": 2.15, "resistivity_times_mean_free_path_along_best_axis_1e-16_ohm_m2": 53.5, "resistivity_times_mean_free_path_along_worst_axis_1e-16_ohm_m2": 370}, "structure": {"cell": {"a": 17.691, "b": 4.933, "c": 14.92, "beta": 126.54}, "sites": [["Ba", "4i", 0.099, 0, 0.3372], ["Ba", "4i", 0.1452, 0, 0.0466], ["In", "4i", 0.243, 0, 0.69], ["In", "4i", 0.4321, 0, 0.3332], ["Bi", "4i", 0.1587, 0, 0.815], ["Bi", "4i", 0.3488, 0, 0.4587], ["Bi", "4i", 0.4487, 0, 0.8647]], "relaxed_in": "r²SCAN+rVV10", "starting_structure": "a calculated one from the Alexandria database"}, "ground_state": {"method": "r²SCAN+rVV10", "program": "dft", "energy_above_hull_meV_per_atom": 20, "magnetic_order": "none"}, "notes_on_the_results": {"notes": ["The plasma frequency is 2.15 eV along b, 1.86 at 4° from [101] and 0.74 at 8° from [10−1], with a root mean square of 1.70. On their own k-mesh, these sums have 0.19 states per eV and atom at the Fermi level.", "The resistivity times λ is 53.5 × 10⁻¹⁶ Ω m² along b, 69.9 at 4° from [101] and 370 at 8° from [10−1], with a harmonic mean of 84.0."]}, "run_times": {"this_property": ["r²SCAN+rVV10 single point with band energies, 5 runs (14 atoms, 108 k-points): from 24 s (bands at 51 k-points) to 46 s (bands at 320 k-points) on 16 vCPUs (AMD EPYC), summing to 3.0 min.", "BoltzTraP2, band interpolation and Boltzmann transport, 3 runs (14 atoms, 4 bands): from 2 s (51 irreducible k-points) to 2 s (334 irreducible k-points) on 4 vCPUs (AMD EPYC), summing to 6 s.", "Together these used 49 vCPU-minutes."]}}